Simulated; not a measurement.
{"formula": "Hf2FeZn", "space_group": "P4/mmm", "property": "Bader charges", "method": {"name": "r²SCAN, with Bader's analysis of the density", "program": "our DFT code", "known_error": "In our tests on over 100 crystals, our DFT code's and VASP's mean charges of an element differed by 0.01 e in the median, and by about 0.3 e at most, in perchlorates, where our DFT code's match a calculation with all the electrons."}, "notes": ["A Bader charge is not an oxidation state: in a salt it's usually smaller, and in an alloy it also counts how the atoms share the space.", "Our own script averages the atoms' charges, and gives any maximum of the density on a bond between two like atoms of a non-metal or metalloid to those atoms.", "Electrons between the atoms, as in an electride, count as an atom's unless the density has a maximum there.", "The values leave out spin–orbit coupling.", "The remaining notes are on the crystal's structure and ground state.", "r²SCAN puts the magnetic metals Cr, Fe and Co too low in energy beside many of their compounds, so one that has been made can seem unstable, most of all where that element is among its competing phases.", "r²SCAN can give a metal moments that are too large, or that the real one lacks, and can choose the wrong order."], "values": {"mean_charges_e": {"Hf": 1.22, "Fe": -1.33, "Zn": -1.11}, "mean_basin_volumes_Å3": {"Hf": 15.3, "Fe": 18.0, "Zn": 19.0}}, "structure": {"cell": {"a": 3.234, "c": 6.458}, "sites": [["Hf", "2g", 0, 0, 0.2352], ["Fe", "1c", 0.5, 0.5, 0], ["Zn", "1d", 0.5, 0.5, 0.5]], "relaxed_in": "r²SCAN", "starting_structure": "a calculated one from the Alexandria database"}, "ground_state": {"method": "r²SCAN", "program": "our DFT code", "energy_above_hull_meV_per_atom": 27, "magnetic_order": "ferromagnetic"}, "repeats": [{"of": "Bader's analysis", "report": ["The program critic2 divided VASP's r²SCAN density of our DFT code's structure among the atoms by Bader's method.", "Bader charges, in e, as each element's mean: Hf +1.18, Fe −1.28 and Zn −1.09."]}], "run_times": {"this_property": ["Our DFT code, r²SCAN single point with Bader charges (4 atoms, 3,600 k-points, spin-polarised): 1.9 min on 4 vCPUs (AMD EPYC)."]}}